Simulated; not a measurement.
{"formula": "Fe2RuRh5", "space_group": "Pbam", "property": "altermagnetism and spin splitting", "method": {"name": "r²SCAN", "program": "dft", "known_error": "Its classing of a given order agreed with a second analysis for all 137 antiferromagnets in our tests, so it is as sure as the calculated order and structure."}, "notes": ["The remaining notes are on the crystal's structure and ground state.", "r²SCAN puts the magnetic metals Cr, Fe and Co too low in energy beside many of their compounds, so one that has been made can seem unstable, most of all where that element is among its competing phases.", "r²SCAN can give a metal moments that are too large, or that the real one lacks, and can choose the wrong order."], "values": {"is_altermagnet": false, "largest_spin_moment_within_a_sphere_μB": 3.29, "best_other_order_less_best_altermagnet_meV_per_magnetic_atom": -13}, "structure": {"cell": {"a": 5.324, "b": 10.663, "c": 3.783}, "sites": [["Fe", "4g", 0.256, 0.1253, 0], ["Ru", "2b", 0, 0, 0.5], ["Rh", "2d", 0, 0.5, 0.5], ["Rh", "4g", 0.2415, 0.877, 0], ["Rh", "4h", 0.0075, 0.2484, 0.5]], "relaxed_in": "r²SCAN", "starting_structure": "a calculated one from the Alexandria database"}, "ground_state": {"method": "r²SCAN", "program": "dft", "energy_above_hull_meV_per_atom": 75, "magnetic_order": "antiferromagnetic"}, "notes_on_the_results": {"notes": ["In the calculated order, spins are opposed in all of the Fe–Fe pairs at 3.73 Å and in half at 3.76 Å. The real crystal's pattern can be another.", "It isn't an altermagnet, since a translation takes one spin's atoms to the other's, which makes the two spins' bands the same at every k-point. Of the orders that were searched, the best altermagnet lies 13 meV per Fe higher. That compares the best order of each sort on the structure and k-points of the search's rougher runs, and so leaves out what each gains by relaxing. The two oppose about the same shares of the near pairs of spins, so a list of orders by those shares may show them as one."]}}